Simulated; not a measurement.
{"formula": "AgIn2Sn", "space_group": "P-3m1", "property": "Bader charges", "method": {"name": "r²SCAN, with Bader's analysis of the density", "program": "our DFT code", "known_error": "In our tests on over 100 crystals, our DFT code's and VASP's mean charges of an element differed by 0.01 e in the median, and by about 0.3 e at most, in perchlorates, where our DFT code's match a calculation with all the electrons."}, "notes": ["A Bader charge is not an oxidation state: in a salt it's usually smaller, and in an alloy it also counts how the atoms share the space.", "Our own script averages the atoms' charges, and gives any maximum of the density on a bond between two like atoms of a non-metal or metalloid to those atoms.", "Electrons between the atoms, as in an electride, count as an atom's unless the density has a maximum there.", "The values leave out spin–orbit coupling.", "The remaining notes are on the crystal's structure and ground state.", "r²SCAN puts grey tin, the reference for Sn, about 0.1 eV per atom too far below white tin, the metal (against the real difference in Mehl et al., arXiv:2010.07168). So a metal's formation energy can be about 0.1 eV too high for each Sn atom, as our fit to measured intermetallics also finds, with a wide scatter. That changes its energy above the hull only where elemental Sn is a competing phase."], "structure": {"cell": {"a": 4.575, "c": 5.693}, "sites": [["Ag", "1a", 0, 0, 0], ["In", "2d", "1/3", "2/3", 0.2168], ["Sn", "1b", 0, 0, 0.5]], "relaxed_in": "r²SCAN", "starting_structure": "a calculated one from the Alexandria database"}, "values": {"mean_charges_e": {"Ag": -0.42, "In": 0.28, "Sn": -0.13}, "mean_basin_volumes_Å3": {"Ag": 22.2, "In": 25.9, "Sn": 29.1}}, "ground_state": {"method": "r²SCAN", "program": "our DFT code", "energy_above_hull_meV_per_atom": 97, "magnetic_order": "none"}, "run_times": {"this_property": ["Our DFT code, r²SCAN single point with Bader charges (4 atoms, 2,304 k-points): 36 s on 4 vCPUs (Intel Xeon)."]}}